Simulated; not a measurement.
{"formula": "Ba2SrBi2", "space_group": "Cmc2_1", "property": "band gap under pressure", "method": {"name": "r²SCAN+rVV10, from cells of slightly less and more volume with the shape and atoms relaxed, at 0 K", "program": "dft", "known_error": "In our tests of r²SCAN on nine mostly stiff crystals without moments, the gap's dE/d ln V was on average 1.0 eV from the measured one and its dE/dP 7 meV per GPa, though a soft crystal's error per GPa can be many times that."}, "notes": ["The slopes leave out spin–orbit coupling, which can change them.", "The remaining notes are on the crystal's structure and ground state.", "Without spin–orbit coupling, the gap in r²SCAN+rVV10 of a compound of Pb, Bi or Po can be far wider than the real one, as it is in PbTe and Bi₂Te₃.", "With spin–orbit coupling a gap in r²SCAN+rVV10 is usually too narrow, so it needn't be nearer the real one than the gap without."], "caution": "Some of these results are doubtful; see the notes after them.", "structure": {"cell": {"a": 5.279, "b": 19.91, "c": 8.606}, "sites": [["Ba", "4a", 0, 0.0363, 0], ["Ba", "4a", 0, 0.2001, 0.3322], ["Sr", "4a", 0, 0.4014, 0.1591], ["Bi", "4a", 0, 0.1819, 0.7616], ["Bi", "4a", 0, 0.4365, 0.7822]], "relaxed_in": "r²SCAN+rVV10", "starting_structure": "a calculated one from the Alexandria database"}, "values": {"gap_slope_with_pressure_meV_per_GPa": null, "gap_slope_with_log_volume_eV": null, "least_direct_gap_slope_with_log_volume_eV": null, "hydrostatic_bulk_modulus_GPa": 14.8}, "ground_state": {"method": "r²SCAN+rVV10", "program": "dft", "energy_above_hull_meV_per_atom": 34, "band_gap_eV": 1.06, "band_gap_with_spin_orbit_eV": 0.74, "magnetic_order": "none"}, "notes_on_the_results": {"notes": ["With 2% less and more volume (steps of 0.02 in ln V), and the shape and atoms relaxed, the pressure changes by +0.21 and −0.38 GPa, which is a bulk modulus of 14.8 GPa. Each 1% of volume changes a by −0.16%, b by −0.08% and c by 1.23%.", "The r²SCAN+rVV10 gap changes by −124 meV when squeezed and by +49 meV when stretched. Those make no single slope. The squeezed side alone gives a dE/d ln V of 6.19 eV and the stretched side 2.44, and neither counts as a result.", "The least direct gap changes by −28 meV when squeezed and by +8 meV when stretched. Those make no single slope. The squeezed side alone gives a dE/d ln V of 1.42 eV and the stretched side 0.41, and neither counts as a result."]}, "run_times": {"this_property": ["r²SCAN+rVV10 relaxation in a fixed cell, 8 runs (10 atoms, 120 k-points): from 19 s (3 steps) to 36 s (4 steps) on 16 vCPUs (AMD EPYC), summing to 3.4 min.", "r²SCAN+rVV10 single point with band energies, 3 runs (10 atoms, bands at 17 k-points): from 18 s (24 k-points) to 20 s (48 k-points) on 4 vCPUs (AMD EPYC), summing to 57 s.", "Together these used 59 vCPU-minutes."]}}